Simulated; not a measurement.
{"formula": "ZnSb2O4", "space_group": "P4_2/mbc", "property": "point defect", "of": {"defect": "interstitial Sb"}, "method": {"name": "r²SCAN supercell at one k-point, searched from several starting structures in PBEsol, corrected for its size, and set against HSE06's band edges", "program": "VASP 6.6.1, with our DFT code for the band edges and the permittivity, and pydefect 0.10.1 for the correction"}, "notes": ["Charges from +5 to −1 were calculated, in a supercell of 56 atoms whose images lie 10.4 Å apart. There, at one mean-value k-point, away from Γ, VASP relaxed 26 defect structures with PBEsol, and then, with r²SCAN, the best at each charge that the defect held. A relaxation stops, often at its first step in the second functional, once it is predicted to gain under 4 meV more in the first or 8 meV in the second, and that gain is counted. One that runs out of steps may have up to 50 meV left. The size correction (after Kumagai and Oba) uses a static permittivity of 10.3 to 11.8 by axis.", "Each charge's spin was chosen at a k-point that splits degenerate levels, and in PBEsol unless another came close there, so a higher one may be the true one. Only its likeliest places were calculated, so a lower one may have been missed. Only the nearest neighbours are listed, so longer bonds may be left out.", "The remaining notes are on the crystal's structure and ground state.", "The gap in r²SCAN is typically 20 to 30% too narrow, by our tests."], "caution": "Some of these results are doubtful; see the notes after them.", "structure": {"cell": {"a": 8.559, "c": 5.949}, "sites": [["Zn", "4d", 0, 0.5, 0.25], ["Sb", "8h", 0.1633, 0.1782, 0], ["O", "8g", 0.1806, 0.6806, 0.25], ["O", "8h", 0.138, 0.4043, 0]], "relaxed_in": "r²SCAN", "starting_structure": "a measured one from the Crystallography Open Database"}, "values": {"stable_charges": null, "transition_levels": null, "formation_energy_with_fermi_level_at_valence_band_top_eV": null, "formation_energy_with_fermi_level_in_mid_gap_eV": null}, "ground_state": {"method": "r²SCAN", "program": "our DFT code", "energy_above_hull_meV_per_atom": 0, "magnetic_order": "none"}, "notes_on_the_results": {"notes": ["The band edges are HSE06's, by our DFT code, 3.6 eV apart. Aligned by the mean electrostatic potential, HSE06's valence-band top lies 0.43 eV below r²SCAN's, and its conduction-band bottom 0.18 eV above r²SCAN's, whose gap is 3.02 eV with the supercell's settings. These values leave out spin–orbit coupling, which hardly changes the ground state's gap. Unless it is said below, a deep level stays put while those edges move, so its depth changes by that edge's shift.", "The defect's levels aren't settled, since at a charge of +5 and +4 the whole cell rearranged. Started from the same rearrangement, the perfect supercell gains nothing that matters in PBEsol, so the rearrangement is the defect's own, and reaches too far for this cell.", "The study goes on without counting those runs of the defect, so none of the numbers below is settled. As the Fermi level rises through the gap, the defect's charge goes from +3 to +1, then 0, then −1. (+3/+1) lies 2.21 eV above the valence-band top and 1.41 eV below the conduction-band bottom. It takes more than one electron at once, but there the charge +2 lies 0.06 eV higher, so near that a negative U isn't shown. (+1/0) lies 2.49 eV above the valence-band top and 1.14 eV below the conduction-band bottom. (0/−1) lies 2.59 eV above the valence-band top and 1.04 eV below the conduction-band bottom.", "At a charge of +3, it has 4 O at 2.00 to 2.17 Å, and one Sb atom has moved 1.5 Å away from it. At a charge of +1, it has 3 O at 2.00 to 2.20 Å, and one Sb atom has moved 1.2 Å away from it. At a charge of 0, with one unpaired electron and 35% of the atoms' spin on two Sb, it has 2 O at 2.05 to 2.10 Å, and 2 Sb atoms have moved 0.8 Å off their sites. At a charge of −1, it has 1 O at 2.05 Å, and one O atom has moved 1.4 Å away from it.", "Formation energy, not settled: 2.86 eV with the Fermi level in mid-gap (−2.58 eV at the valence-band top and 3.30 eV at the conduction-band bottom), under the conditions of growth that favour the defect most, with a chemical potential, counted from the element at 0 K, of 0.00 eV for Sb, in equilibrium with elemental Sb. Under the conditions that favour it least, it costs 0.47 eV more. Where the energy is below zero, the defect would form until it had moved the Fermi level.", "At a charge of +1 the defect can capture a hole from the valence-band top, which frees 2.15 eV. Its luminescence isn't settled, since its levels aren't, so these numbers are only for information. The atoms then move, by 7.9 amu^½ Å in mass-weighted distance, and give 0.93 eV to phonons, so the emission peaks at 1.22 eV. Of that relaxation, 0.29 eV is the correction for the cell's size, mostly for the ions' polarisation beyond it. The motion and its forces are only those within the cell. By the forces that set off that motion, the phonons' mean energy is 34 meV, and so the Huang–Rhys factor is 27. That makes the band 0.42 eV wide at half its height in the cold, and 0.55 eV at 300 K. The two states' parabolas cross 0.41 eV up, which is the classical barrier to capture without light. Any error in HSE06's gap passes into these energies. This capture is at the level (+2/+1), 2.15 eV above the valence-band top and 1.48 eV below the conduction-band bottom. That isn't among the levels above, since the state at a charge of +2 misses being stable by 0.06 eV where it comes nearest. In that state, with one unpaired electron and 69% of the atoms' spin on two Sb and three O, it has 3 O at 2.00 to 2.10 Å, and one Sb atom has moved 1.5 Å away from it.", "At a charge of +5, +4, +3, +2 and −1 at least one starting structure didn't settle, or rearranged the whole cell, and is left out.", "These further numbers aren't settled. States at a charge of +5 and +4 aren't counted, since the whole cell rearranged. If they are counted, then by r²SCAN's own states, at +5, +4, +3, +2, +1, 0 and −1, the uncounted state at a charge of +5 misses being stable by 1.73 eV, and the uncounted state at a charge of +4 misses being stable by 0.65 eV. A carrier in a wide orbital is counted from its band edge there, and moves with it from r²SCAN to HSE06. The energy of so spread a hole depends on the cell. At its one k-point, the perfect crystal's highest filled level lies 0.16 eV below the valence-band top.", "The remaining notes are on the crystal's structure and ground state.", "Learned potentials relaxed some other structures of this formula and put them higher, and DFT didn't calculate them, so one may still be lower."], "on_the_method": {"known_error": "This sort of defect wasn't checked systematically, but donors' levels deeper than 0.1 eV were 0.4 eV from measured ones on average, and anion vacancies' 0.6 eV; formation energies were 0.5 eV off for Schottky and Frenkel pairs, nearly all in halides, and a like calculation of neutral oxygen vacancies was 0.8 eV off."}}, "run_times": {"this_property": ["Our DFT code, r²SCAN single point (28 atoms, 24 k-points): 15 s on 4 vCPUs (AMD EPYC).", "Our DFT code, HSE06 single point with band energies (28 atoms, 16 k-points, bands at 2 k-points): 1.8 min on 16 vCPUs (AMD EPYC).", "Our DFT code, r²SCAN single point with band energies (28 atoms, 54 k-points, bands at 4 k-points): 21 s on 4 vCPUs (AMD EPYC).", "Our DFT code, r²SCAN DFPT Γ-point phonons, permittivity and Born charges with their ground state (28 atoms, 24 k-points, further k-points of its own for the field's response): 74 s on 16 vCPUs (AMD EPYC).", "pydefect, finite-size charge corrections, 35 runs: 2 to 3 s each on 4 vCPUs (AMD EPYC), summing to 78 s.", "Its runs, timed or not, include those on the perfect crystal, and any on an element, but not those behind its hull of competing phases."]}}